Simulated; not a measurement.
{"material": "amorphous SiO₂/largely crystalline HfO₂ with an oxide layer of Ac, at 3.6×10¹⁴ cations/cm²", "family": "thinner and thicker dipole layers between amorphous silica and largely crystalline hafnia", "design": {"dopant": "Ac", "codopant": null, "share": 50, "cations": 4}, "added_cations_1e14_per_cm2": {"Ac": 3.63}, "method": "Learned potentials made this structure. NEP89 quenched the two films, and PET-MAD relaxed them, and then, with every mass set to 25 u, melted the middle of the stack at 5000 K, held it at 3200 K for 4.5 ps, cooled it to 1400 K in 9 ps and then to 100 K, and relaxed it. r²SCAN at 500 eV (PAW, Γ point, dipole correction) then relaxed it for up to 12 steps, towards 0.12 eV/Å. Atoms tagged 0 stayed where the potentials put them, and those tagged 2 moved as one body. The undoped stacks' and crystalline oxides' values were calculated beforehand in the DFT code, with the same PAW files. A threshold shift is the vacuum step of a blank, which is the same stack with a layer of HfO₂, less this stack's. The blank's layer has as many cations as this one. What HSE06 adds to the blank is taken from a blank with eight. No cell was tested for whether bonds still join the silica to the hafnia.", "check_against_measurements": "At this dose the method failed its check. With La, Al and Y, mean shifts from the blank were 0.165 V off, where predicting no shift gives 0.166, though the three came out in the measured order. From the stack with no layer, which wasn't the check's zero, they were 0.05 V off. The measured values were interpolated or scaled from other doses, and the other elements and quantities are unchecked at this one. No measured shift was compared for Ac.", "limits": "There is no silicon channel, gate metal or fixed charge, and the layer was put at the interface by hand. The potentials have no explicit long-range electrostatics. PET-MAD's energies favour large dipoles more than r²SCAN's do, so it probably exaggerates differences between layers. The slab's free faces can set its gap. The melt's height is fixed by an assumed volume for each oxide, which the added thickness mostly repeats.", "note": "This is one small glass. Its step scatters from glass to glass by 0.6 to 1.2 V, depending on the layer, so only the mean of many is a prediction. A state's shares are as the DFT code divides it among the atoms, and another division would give other shares.", "zero_of_the_shifts": "The blank only adds HfO₂ to HfO₂, which should shift nothing, yet its vacuum step lies 0.21 ± 0.05 V from that of the stack with no layer, for an unknown cause. So the zero of these shifts is unsure by about that much, and those from the blank were mostly more negative than the measured ones.", "threshold_shift_of_all_cells_V": {"mean": -0.321, "standard_error": 0.074, "cells": 128, "mean_from_the_stack_with_no_layer": -0.108}, "r2SCAN": {"vacuum_step_hafnia_less_silica_eV": -1.63, "slab_gap_eV": 3.971, "highest_filled_state_shares": {"O": 0.95, "Si": 0.03, "Hf": 0.0, "Ac": 0.02}, "lowest_empty_state_shares": {"O": 0.39, "Si": 0.0, "Hf": 0.61, "Ac": 0.0}, "threshold_shift_V": 0.458, "largest_force_left_eV_per_angstrom": 0.664, "dopants": {"Ac": {"effective_coordination_number": 5.53, "oxygen_bond_angstrom": 2.497, "share_of_its_oxygens_on_Si": 0.63, "share_of_its_oxygens_on_Hf": 0.53}}, "Si_O_Si_bridges": 41, "oxygens_on_one_Si": 14, "O_O_bonds": 0}, "structure_from_the_learned_potentials": {"cell_angstrom": [10.5, 10.5, 28.0], "elements": "O Si O Si O O O Si O O Si Si O O Si Si O Si O Si O O O O O O Si O O Si Si O Si O O O O O O O O O Si O Si Si Si Si O O O O O O O O Si Si O O O O Si Si O O Si O O O O Si O O Hf O Hf O O O O O O O Hf Hf O Hf O O O O O O O O O O O Hf O Hf O O O Hf Hf O Hf O Hf O O O O Hf O O O O O Hf Hf Hf O Hf O Hf O O O O O Hf Hf O Hf Hf Hf O Hf O Hf O Ac O Ac O O O Ac O Ac O", "tags": "1001101011100111000101100011100111001000000110010111100010001011001111101211211111111112221221112222222121112221222121212221111122212112222111221111111111", "positions_angstrom": [[1.22, 7.378, 13.346], [8.084, 5.656, 6.532], [2.458, 1.23, 7.728], [1.661, 1.721, 11.477], [4.922, 3.614, 11.557], [4.621, 7.228, 5.437], [2.892, 3.069, 9.649], [8.967, 0.831, 7.116], [3.928, 7.847, 12.097], [4.257, 6.316, 9.892], [4.238, 2.61, 10.541], [7.81, 8.662, 6.734], [7.625, 8.585, 8.367], [8.363, 6.708, 10.557], [2.973, 4.366, 14.374], [6.656, 9.276, 9.451], [8.011, 5.58, 8.161], [2.859, 3.557, 5.699], [8.404, 7.239, 6.205], [7.701, 6.96, 12.018], [5.014, 1.647, 7.175], [7.967, 8.508, 12.356], [7.146, 2.309, 14.527], [6.356, 9.006, 6.102], [0.539, 3.223, 7.897], [4.599, 8.04, 7.9], [6.55, 1.422, 15.704], [9.378, 4.396, 10.172], [6.132, 6.384, 11.914], [5.016, 5.669, 5.851], [3.93, 6.607, 8.327], [5.86, 8.294, 10.385], [1.24, 7.352, 9.204], [3.32, 5.139, 18.051], [9.648, 1.973, 6.168], [4.716, 5.544, 7.429], [1.221, 0.811, 10.181], [10.43, 6.488, 8.884], [6.643, 5.344, 5.767], [5.637, 10.237, 8.69], [2.336, 6.854, 8.085], [2.965, 3.714, 7.311], [6.07, 1.26, 8.322], [9.017, 3.389, 12.63], [4.942, 7.184, 11.089], [10.417, 3.417, 6.378], [4.815, 8.59, 6.371], [8.49, 9.881, 11.642], [9.85, 0.458, 8.411], [7.523, 10.252, 10.397], [8.57, 0.517, 12.693], [1.133, 1.004, 12.812], [2.758, 5.27, 12.981], [3.967, 4.629, 5.104], [7.546, 1.38, 7.675], [0.984, 8.976, 8.976], [1.603, 6.212, 12.284], [3.644, 0.997, 6.586], [3.87, 9.921, 6.156], [9.304, 4.615, 6.147], [3.319, 1.507, 11.448], [1.226, 3.705, 5.396], [9.042, 5.794, 9.409], [10.064, 4.004, 11.603], [8.76, 9.914, 6.329], [3.258, 1.998, 5.34], [0.18, 10.239, 9.575], [1.674, 6.969, 10.781], [5.528, 2.101, 9.627], [8.63, 4.609, 15.75], [0.894, 3.126, 11.333], [2.073, 2.758, 8.263], [10.06, 9.651, 15.453], [3.175, 9.278, 21.074], [1.288, 3.498, 17.105], [8.469, 5.574, 18.792], [1.423, 8.164, 21.359], [0.083, 10.193, 17.975], [10.171, 7.719, 16.997], [8.201, 6.075, 13.248], [4.908, 2.802, 19.136], [6.329, 5.172, 17.663], [1.4, 2.379, 19.024], [0.404, 5.135, 17.834], [3.367, 1.337, 18.748], [3.157, 7.039, 18.571], [8.28, 2.702, 19.266], [10.174, 0.251, 22.462], [8.422, 4.349, 22.888], [4.921, 4.348, 22.896], [1.406, 7.768, 19.284], [8.425, 1.543, 22.837], [1.425, 9.603, 22.886], [3.285, 2.63, 17.066], [2.358, 9.935, 14.827], [9.828, 2.684, 17.282], [10.172, 9.278, 21.073], [8.422, 9.6, 22.888], [4.922, 6.791, 22.839], [3.174, 5.498, 22.464], [10.17, 1.501, 20.878], [3.175, 0.248, 22.465], [1.42, 6.792, 22.831], [8.196, 0.21, 18.595], [1.419, 1.544, 22.835], [9.952, 1.362, 18.804], [10.177, 6.733, 18.76], [7.288, 7.941, 16.949], [6.673, 0.249, 22.465], [3.176, 4.029, 21.073], [8.421, 2.913, 21.362], [4.986, 0.192, 18.827], [6.669, 4.029, 21.075], [3.175, 1.502, 20.882], [4.924, 9.599, 22.892], [8.212, 4.049, 17.546], [6.668, 6.752, 20.882], [0.221, 5.35, 12.279], [6.67, 9.28, 21.072], [2.642, 0.172, 17.309], [10.173, 6.751, 20.878], [8.422, 8.164, 21.362], [6.672, 5.498, 22.466], [1.327, 9.296, 16.549], [4.981, 7.684, 19.108], [8.718, 9.334, 17.079], [7.637, 0.281, 16.031], [4.731, 4.108, 17.202], [1.426, 4.35, 22.888], [3.174, 6.752, 20.881], [4.926, 1.542, 22.841], [6.571, 2.508, 17.06], [8.424, 6.79, 22.832], [3.024, 1.258, 15.383], [6.866, 6.968, 18.6], [10.174, 4.027, 21.073], [4.923, 8.162, 21.363], [1.425, 2.913, 21.361], [10.174, 5.498, 22.461], [8.535, 8.074, 19.212], [6.558, 1.322, 18.86], [3.148, 2.793, 14.059], [4.922, 2.911, 21.365], [6.672, 1.504, 20.881], [2.227, 9.341, 12.56], [9.934, 9.595, 10.881], [9.647, 1.499, 14.433], [5.029, 0.991, 15.545], [1.171, 1.97, 15.766], [2.555, 7.764, 16.865], [6.621, 4.053, 13.093], [4.375, 4.672, 15.25], [10.007, 6.263, 14.898], [1.663, 4.655, 15.346]]}, "structure_after_r2SCAN": {"cell_angstrom": [10.5, 10.5, 28.0], "elements": "O Si O Si O O O Si O O Si Si O O Si Si O Si O Si O O O O O O Si O O Si Si O Si O O O O O O O O O Si O Si Si Si Si O O O O O O O O Si Si O O O O Si Si O O Si O O O O Si O O Hf O Hf O O O O O O O Hf Hf O Hf O O O O O O O O O O O Hf O Hf O O O Hf Hf O Hf O Hf O O O O Hf O O O O O Hf Hf Hf O Hf O Hf O O O O O Hf Hf O Hf Hf Hf O Hf O Hf O Ac O Ac O O O Ac O Ac O", "tags": "1001101011100111000101100011100111001000000110010111100010001011001111101211211111111112221221112222222121112221222121212221111122212112222111221111111111", "positions_angstrom": [[0.971, 7.392, 13.275], [8.084, 5.656, 6.532], [2.458, 1.23, 7.728], [1.686, 1.771, 11.547], [4.885, 3.708, 11.526], [4.621, 7.228, 5.437], [2.847, 3.078, 9.657], [8.967, 0.831, 7.116], [3.893, 8.009, 11.997], [4.216, 6.315, 9.893], [4.24, 2.657, 10.538], [7.81, 8.662, 6.734], [7.625, 8.585, 8.367], [8.34, 6.74, 10.526], [2.792, 4.526, 14.289], [6.66, 9.288, 9.443], [8.011, 5.58, 8.161], [2.859, 3.557, 5.699], [8.404, 7.239, 6.205], [7.626, 6.99, 11.958], [5.014, 1.647, 7.175], [7.86, 8.537, 12.335], [6.751, 2.054, 14.362], [6.356, 9.006, 6.102], [0.539, 3.223, 7.897], [4.599, 8.04, 7.9], [5.989, 1.48, 15.611], [9.324, 4.376, 10.101], [6.057, 6.43, 11.914], [5.016, 5.669, 5.851], [3.93, 6.607, 8.327], [5.883, 8.244, 10.31], [1.229, 7.36, 9.183], [2.729, 5.175, 17.855], [9.648, 1.973, 6.168], [4.716, 5.544, 7.429], [1.189, 0.668, 10.388], [10.43, 6.488, 8.884], [6.643, 5.344, 5.767], [5.637, 10.237, 8.69], [2.336, 6.854, 8.085], [2.965, 3.714, 7.311], [6.07, 1.26, 8.322], [8.854, 3.425, 12.586], [4.894, 7.228, 11.063], [10.417, 3.417, 6.378], [4.815, 8.59, 6.371], [8.49, 9.84, 11.59], [9.85, 0.458, 8.411], [7.487, 10.284, 10.402], [8.841, 0.473, 12.582], [1.34, 1.176, 13.013], [2.664, 5.42, 12.903], [3.967, 4.629, 5.104], [7.546, 1.38, 7.675], [0.984, 8.976, 8.976], [1.427, 6.246, 12.229], [3.644, 0.997, 6.586], [3.87, 9.921, 6.156], [9.304, 4.615, 6.147], [3.333, 1.554, 11.438], [1.226, 3.705, 5.396], [9.029, 5.807, 9.404], [9.933, 3.965, 11.553], [8.76, 9.914, 6.329], [3.258, 1.998, 5.34], [0.149, 10.206, 9.586], [1.629, 7.015, 10.763], [5.499, 2.114, 9.607], [8.05, 4.634, 15.471], [0.742, 3.046, 11.275], [2.073, 2.758, 8.263], [9.502, 10.015, 15.574], [2.773, 9.432, 20.878], [0.992, 3.683, 16.982], [8.04, 5.719, 18.69], [1.021, 8.318, 21.163], [-0.258, 10.305, 18.001], [9.76, 7.886, 16.854], [8.14, 6.108, 13.172], [4.531, 2.963, 18.972], [5.92, 5.327, 17.546], [1.027, 2.612, 18.872], [-0.336, 5.233, 17.357], [3.007, 1.466, 18.554], [2.742, 7.104, 18.385], [7.847, 2.871, 19.037], [9.772, 0.405, 22.266], [8.02, 4.502, 22.692], [4.519, 4.502, 22.699], [0.993, 7.818, 19.099], [8.023, 1.697, 22.641], [1.023, 9.756, 22.69], [2.964, 2.71, 16.867], [1.846, 9.947, 14.796], [9.435, 2.77, 17.077], [9.77, 9.432, 20.876], [8.02, 9.754, 22.692], [4.52, 6.945, 22.642], [2.772, 5.652, 22.268], [9.768, 1.655, 20.681], [2.773, 0.402, 22.268], [1.018, 6.946, 22.635], [7.921, 0.31, 18.773], [1.017, 1.698, 22.638], [9.6, 1.51, 18.654], [9.732, 6.85, 18.56], [6.877, 8.088, 16.831], [6.271, 0.403, 22.268], [2.774, 4.182, 20.877], [8.019, 3.067, 21.166], [4.614, 0.349, 18.701], [6.267, 4.183, 20.878], [2.773, 1.656, 20.686], [4.522, 9.753, 22.695], [7.921, 4.224, 17.363], [6.266, 6.906, 20.686], [0.12, 5.307, 12.196], [6.268, 9.434, 20.876], [2.202, 0.299, 17.2], [9.771, 6.905, 20.682], [8.02, 8.318, 21.166], [6.27, 5.651, 22.27], [0.899, 9.434, 16.488], [4.548, 7.788, 18.924], [8.277, 9.491, 17.13], [6.848, 0.456, 16.529], [4.359, 4.204, 17.128], [1.024, 4.504, 22.692], [2.772, 6.906, 20.684], [4.524, 1.696, 22.644], [6.027, 2.731, 16.816], [8.022, 6.944, 22.636], [2.536, 1.371, 15.07], [6.425, 7.081, 18.425], [9.772, 4.18, 20.877], [4.521, 8.315, 21.167], [1.023, 3.067, 21.164], [9.772, 5.652, 22.265], [8.161, 8.193, 19.039], [6.245, 1.399, 18.57], [2.933, 2.979, 13.928], [4.52, 3.065, 21.168], [6.27, 1.657, 20.684], [2.065, 9.343, 12.484], [9.862, 9.418, 10.776], [9.295, 1.733, 14.407], [4.513, 0.984, 15.33], [0.848, 2.212, 15.651], [2.125, 7.851, 16.725], [6.418, 4.232, 13.291], [4.173, 4.821, 15.173], [9.81, 6.27, 14.861], [1.464, 4.818, 15.235]]}, "run_times": ["melt and quench of 2 cells with the learned potential PET-MAD, 64 runs (154 atoms): 1,925 to 4,629 s each on 4 vCPUs (AMD EPYC, Intel Xeon).", "r²SCAN relaxation, 128 runs (154 atoms): 229 to 1,231 s each on 16 vCPUs (AMD EPYC, Intel Xeon).", "HSE06 single point, 4 runs (154 atoms): 626 to 1,275 s each on 16 vCPUs (AMD EPYC)."]}